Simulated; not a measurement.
{"series": "Capture at the levels of C_Al–Ge_Al in α-Al₂O₃", "what_changes": "the charge", "about": "These values are gathered from the members' own records, and the series may have further members that aren't given here. A pair of members is compared in the methods that have both. The methods disagree on it if two put it in opposite orders, each by more than any stated margin, and it's otherwise too close to tell if one is within that margin. Signs are counted likewise. A percentage is null where the mean size is within the margin. Agreement between methods doesn't show that they're right.", "quantities": [{"quantity": "the level above the valence band, in eV", "methods_and_checks": ["DFT, in supercells of 120 to 224 sites, with the screened hybrid HSE06, r²SCAN with 1/ε∞ of exact exchange (DD-r²SCAN), the middle-range hybrid HISS and plain r²SCAN. Each has its own band edges and its own curves, along the line between the two charges' minima. A small v is a vacancy. HSE06's levels passed their lab check, missing 55 measured ones, mostly in Si, Ge and GaN, by 0.13 eV on average (10% of the gap), while HISS's and r²SCAN's failed it. HSE06's differences within a host missed by 0.14 eV, nearly their own mean size, its only three in oxides were about 0.4 eV too shallow, and no gate oxide or silicon nitride was checked."], "members": [{"member": "(+2/+1)", "note": "Its own record has further notes. In C_Al–Ge_Al(+1), C has left its site.", "HSE06": 4.42, "DD-r²SCAN": 5.4, "HISS": 5.03, "r²SCAN": 3.5}, {"member": "(+1/0)", "note": "Its own record has further notes. In C_Al–Ge_Al(+1), C has left its site. In C_Al–Ge_Al(0), C has left its site.", "HSE06": 4.74, "DD-r²SCAN": 5.98, "HISS": 5.51, "r²SCAN": 3.97}, {"member": "(-2/-3)", "note": "Its own record has further notes. The search for starts, in HSE06 or r²SCAN, met a state well under its own lowest C_Al–Ge_Al(-3), at this charge or another, in which the host had rearranged further or another defect had formed. That state wasn't taken as a start."}]}, {"quantity": "the mean of the two charges' relaxation energies, in eV", "methods_and_checks": ["DFT, in supercells of 120 to 224 sites, with the screened hybrid HSE06, r²SCAN with 1/ε∞ of exact exchange (DD-r²SCAN), the middle-range hybrid HISS and plain r²SCAN. Each has its own band edges and its own curves, along the line between the two charges' minima. A small v is a vacancy. These missed their lab check: 20 in HSE06, mostly in GaN, were too large by 0.17 eV on average (53% of their mean), as an offset and not a factor, though changes within a host were good to 28%."], "members": [{"member": "(+2/+1)", "note": "Its own record has further notes. In C_Al–Ge_Al(+1), C has left its site.", "HSE06": 2.05, "DD-r²SCAN": 2.2, "HISS": 2.16}, {"member": "(+1/0)", "note": "Its own record has further notes. In C_Al–Ge_Al(+1), C has left its site. In C_Al–Ge_Al(0), C has left its site.", "HSE06": 2.67, "DD-r²SCAN": 2.87, "HISS": 2.86, "r²SCAN": 2.63}, {"member": "(-2/-3)", "note": "Its own record has further notes."}]}, {"quantity": "the classical barrier to capturing an electron, in eV, where the level is in the gap and the curves give one under 2.5", "methods_and_checks": ["DFT, in supercells of 120 to 224 sites, with the screened hybrid HSE06, r²SCAN with 1/ε∞ of exact exchange (DD-r²SCAN), the middle-range hybrid HISS and plain r²SCAN. Each has its own band edges and its own curves, along the line between the two charges' minima. A small v is a vacancy. These missed their lab check: half of 16 in HSE06 were 0.12 to 2.3 eV where the measured activation energy is under 0.09, so a high one doesn't show that the real capture is slow."], "members": [{"member": "(+2/+1)", "note": "Its own record has further notes. In C_Al–Ge_Al(+1), C has left its site."}, {"member": "(+1/0)", "note": "Its own record has further notes. In C_Al–Ge_Al(+1), C has left its site. In C_Al–Ge_Al(0), C has left its site.", "r²SCAN": 0.08}, {"member": "(-2/-3)", "note": "Its own record has further notes."}]}, {"quantity": "the classical barrier to capturing a hole, in eV, where the level is in the gap and the curves give one under 2.5", "methods_and_checks": ["DFT, in supercells of 120 to 224 sites, with the screened hybrid HSE06, r²SCAN with 1/ε∞ of exact exchange (DD-r²SCAN), the middle-range hybrid HISS and plain r²SCAN. Each has its own band edges and its own curves, along the line between the two charges' minima. A small v is a vacancy. These missed their lab check: half of 16 in HSE06 were 0.12 to 2.3 eV where the measured activation energy is under 0.09, so a high one doesn't show that the real capture is slow."], "members": [{"member": "(+2/+1)", "note": "Its own record has further notes. In C_Al–Ge_Al(+1), C has left its site."}, {"member": "(+1/0)", "note": "Its own record has further notes. In C_Al–Ge_Al(+1), C has left its site. In C_Al–Ge_Al(0), C has left its site."}, {"member": "(-2/-3)", "note": "Its own record has further notes. HSE06's is over 2.5."}]}]}